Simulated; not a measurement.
{"formula": "Mo2RuB2", "space_group": "Pnnm", "property": "dilute substitutional solute", "of": {"solute": "Cu"}, "method": {"name": "r²SCAN supercell, relaxed in a fixed cell and corrected for its strain", "program": "dft", "known_error": "In pure non-magnetic metals, plain r²SCAN missed 22 measured heats of solution by 0.13 eV on average and up to 0.5, 32 changes of volume by 0.6 Å³ and up to 3.8, with transition metals' the worst, and 18 bindings with a vacancy by 0.07 eV and up to 0.2, and all three heats at saturation were 0.3 to 0.7 eV too high; no compound was checked."}, "notes": ["One atom of Cu took the place of one of Ru or Mo or B in a supercell of 80 atoms that repeats every 9.7 Å, and the atoms were relaxed in the fixed cell. Each of five unlike sites was calculated.", "An element's sites are numbered in the order in which the structure lists them."], "structure": {"cell": {"a": 7.473, "b": 9.578, "c": 3.077}, "sites": [["Mo", "4g", 0.0775, 0.1389, 0], ["Mo", "4g", 0.3075, 0.8693, 0], ["Ru", "4g", 0.1187, 0.6069, 0], ["B", "4g", 0.3788, 0.2662, 0], ["B", "4g", 0.3857, 0.46, 0]], "relaxed_in": "r²SCAN", "starting_structure": "a calculated one from the Materials Project"}, "values": {"replaces": "Ru", "heat_of_solution_from_its_element_eV": 0.66, "chemical_potential_of_the_replaced_atom_for_that_heat_from_its_element_eV": 0.0, "heat_of_solution_at_saturation_eV": 0.66, "change_of_volume_Å3_per_solute_atom": -1.5}, "ground_state": {"method": "r²SCAN", "program": "dft", "energy_above_hull_meV_per_atom": 15, "magnetic_order": "none"}, "notes_on_the_results": {"notes": ["Its heat of solution on Ru is 0.66 eV, counted from fcc Cu (space group Fm-3m). That is for the growth of the host that favours the solute most, with a chemical potential, counted from the element at 0 K, of 0.00 eV for Ru, in equilibrium with elemental Ru. The heat would be 1.06 eV on Mo2, 1.34 eV on Mo1, 1.78 eV on B1 and 1.94 eV on B2, in the growth that favours each. So those differences needn't be site preferences. The Cu prefers the site of Ru to that of Mo2 by 0.39 eV where the host is grown poorest in Ru or Mo, and the site of Ru to that of Mo2 by 0.45 eV where it is poorest in B. None of the compounds of Cu that were calculated would form first in that growth, so the heat at saturation is the same. The higher the heat at saturation, the less dissolves.", "With the Cu on Ru, relaxing moves the nearest atoms: 3 B by 0.02 Å inwards. The Cu ends 0.02 Å off the site, and as nearest neighbours has 3 B at 2.14 to 2.44 Å. By the cell's stress and the host's bulk modulus, each atom of Cu would shrink the crystal by 1.5 Å³, or 14% of a mean atom's volume. The Cu has next to no moment.", "On Mo2 the Cu would change the volume by −2.3 Å³, and has 5 B at 2.25 to 2.69 Å. On Mo1 it would change the volume by −2.8 Å³, and has 7 B at 2.27 to 2.55 Å and 2 Ru at 2.77 Å. On B1 it would change the volume by +6.9 Å³, and has 1 B at 2.07 Å, 2 Ru at 2.35 Å and 4 Mo at 2.47 Å. On B2 it would change the volume by +7.0 Å³, and has 2 B at 2.04 Å, 6 Mo at 2.39 to 2.44 Å and 1 Ru at 2.44 Å.", "No site between the atoms was calculated. Each cell was relaxed again after the Cu had been pushed 0.3 Å off its place, so that no symmetry could hold it. That gained no more than 0.02 eV. A lower form may still have been missed. Zero-point motion and the entropy of vibrations are left out."]}, "run_times": {"this_property": ["Choice of a supercell: 2 s on 16 vCPUs (AMD EPYC).", "r²SCAN single point, 13 runs: from 19 s (20 atoms, 756 k-points) to 3.4 min (80 atoms, 189 k-points) on 16 vCPUs, summing to 22 min.", "r²SCAN relaxation in a fixed cell, 15 runs (80 atoms, 3×3×3 k-mesh): from 48 s (5 steps) to 2.0 min (6 steps) on 16 vCPUs, summing to 19 min.", "Together these used 11 vCPU-hours.", "Its runs, timed or not, include those on the perfect crystal, but not any shared ones behind its elements' energies and its competing phases."]}}